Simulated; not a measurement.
{"formula": "CaMg(AsO4)F", "space_group": "C2/c", "property": "point defect", "of": {"defect": "As vacancy"}, "method": {"name": "r²SCAN supercell at one k-point, searched from several starting structures in PBEsol, corrected for its size, and set against HSE06's band edges", "program": "VASP 6.6.1, with our DFT code for the band edges and the permittivity, our DFT code for the search for higher spins, and pydefect 0.10.1 for the correction", "known_error": "This sort of defect wasn't checked systematically, but donors' levels deeper than 0.1 eV were 0.4 eV from measured ones on average, and anion vacancies' 0.6 eV; formation energies were 0.5 eV off for Schottky and Frenkel pairs, nearly all in halides, and a like calculation of neutral oxygen vacancies was 0.8 eV off."}, "notes": ["Charges from +3 to −5 were calculated, in a supercell of 80 atoms whose images lie 10.0 Å apart. There, at one mean-value k-point, away from Γ, VASP relaxed 66 defect structures with PBEsol, and then, with r²SCAN, the best at each charge that the defect held. A relaxation stops, often at its first step in the second functional, once it is predicted to gain under 4 meV more in the first or 8 meV in the second, and that gain is counted. One that runs out of steps may have up to 50 meV left. The size correction (after Kumagai and Oba) uses a static permittivity of 7.9 to 15.1 by axis.", "The remaining notes are on the crystal's structure and ground state.", "The gap in r²SCAN is typically 20 to 30% too narrow, by our tests."], "caution": "Some of these results are doubtful; see the notes after them.", "values": {"host_band_gap_eV": 6.32, "stable_charges": null, "transition_levels": [{"charges": "+3/+2", "above_valence_band_eV": null, "below_conduction_band_eV": null}, {"charges": "+2/+1", "above_valence_band_eV": 2.17, "below_conduction_band_eV": 4.15}, {"charges": "+1/0", "above_valence_band_eV": 3.0, "below_conduction_band_eV": 3.32}, {"charges": "0/-1", "above_valence_band_eV": 3.6, "below_conduction_band_eV": 2.72}, {"charges": "-1/-2", "above_valence_band_eV": 4.07, "below_conduction_band_eV": 2.25}, {"charges": "-2/-3", "above_valence_band_eV": 4.27, "below_conduction_band_eV": 2.05}, {"charges": "-3/-4", "above_valence_band_eV": null, "below_conduction_band_eV": null}, {"charges": "-4/-5", "above_valence_band_eV": null, "below_conduction_band_eV": null}], "formation_energy_with_fermi_level_at_valence_band_top_eV": {"+3": null, "+2": 1.06, "+1": 3.23, "0": 6.23, "-1": 9.82, "-2": 13.89, "-3": 18.16, "-4": null, "-5": null}, "formation_energy_with_fermi_level_in_mid_gap_eV": 6.23, "growth_for_these_energies": {"favours_the_defect": "most", "chemical_potentials_from_elements_at_0_K_eV": {"As": -3.35}, "in_equilibrium_with": ["O₂ gas at 1000 K and 1 bar", "solid CaF₂ from the Materials Project", "solid Ca₅(AsO₄)₃F from the Materials Project", "solid MgO from the Materials Project"]}, "opposite_growth": {"chemical_potentials_from_elements_at_0_K_eV": {"As": 0.0}, "in_equilibrium_with": ["elemental As"], "adds_to_formation_energy_eV": 3.35}, "unpaired_electrons": {"+3": 2, "+2": 1, "+1": 0, "0": 1, "-1": 0, "-2": 1, "-3": 0, "-4": null, "-5": null}}, "structure": {"cell": {"a": 6.698, "b": 8.944, "c": 7.066, "beta": 113.42}, "sites": [["Ca", "4e", 0, 0.3322, 0.25], ["Mg", "4a", 0, 0, 0], ["As", "4e", 0, 0.6787, 0.25], ["O", "8f", 0.1133, 0.2151, 0.6203], ["O", "8f", 0.179, 0.438, 0.9231], ["F", "4e", 0, 0.0818, 0.25]], "relaxed_in": "r²SCAN", "starting_structure": "a measured one from the Crystallography Open Database"}, "ground_state": {"method": "r²SCAN", "program": "our DFT code", "energy_above_hull_meV_per_atom": 0, "magnetic_order": "none"}, "notes_on_the_results": {"notes": ["Aligned by the mean electrostatic potential, HSE06's valence-band top lies 0.83 eV below r²SCAN's, and its conduction-band bottom 0.39 eV above r²SCAN's, whose gap is 5.10 eV with the supercell's settings. Unless it is said below, a deep level stays put while those edges move, so its depth changes by that edge's shift.", "At a charge of −5, one Ca atom nearby moves 1.0 Å towards the site, and then has 3 O at 2.13 to 2.50 Å and 1 F at 2.52 Å, while one other Ca atom moves 1.0 Å towards the site. At a charge of −4, with one unpaired electron and 93% of the atoms' spin on two O, its 4 nearest O (at first 1.69 Å away) move by 0.1 to 0.4 Å outwards. At a charge of −3, one Ca atom nearby moves 1.0 Å towards the site, and then has 4 O at 2.11 to 2.54 Å and 1 F at 2.45 Å, while one other Ca atom moves 1.0 Å towards the site, and two O have formed a bond of 1.48 Å. At a charge of −2, with one unpaired electron and 93% of the atoms' spin on two O, one Ca atom nearby moves 1.0 Å towards the site, and then has 5 O at 2.21 to 2.69 Å and 1 F at 2.37 Å, while one other Ca atom moves 0.9 Å towards the site, and two O have formed a bond of 1.48 Å. At a charge of −1, one O atom nearby moves 1.6 Å, into the empty site, and then has 2 O at 1.44 Å.", "Where a closed shell's last filled and first empty orbitals lay close in energy and were at least partly localised, our DFT code relaxed it in r²SCAN both without spin and as a triplet. For the charge of +3, where they lay 0.49 eV apart, the triplet was then relaxed in VASP too, and there it lies 0.46 eV lower than the closed shell, and so takes its place. No state with opposed spins and no net moment was sought.", "At a charge of +1 the defect can capture an electron from the conduction-band bottom, which frees 3.32 eV. Its luminescence isn't settled, since with the atoms held the charge of 0 didn't stay on the defect, so these numbers are only for information. The atoms then move, and give 3.39 eV to phonons, which is more than that, so it gives off no light. Of that relaxation, 0.33 eV is the correction for the cell's size, mostly for the ions' polarisation beyond it. The motion and its forces are only those within the cell. By the forces that set off that motion, the phonons' mean energy is 16 meV, and so the Huang–Rhys factor is 213. The two states' parabolas cross 0.00 eV up, which is the classical barrier to capture without light. Any error in HSE06's gap passes into these energies.", "At a charge of −3 or above, the vacancy's holes can bond the anions around it in many ways. So further starting structures brought those anions together, or moved one towards the empty site. The most promising new structures, if any, were also relaxed in r²SCAN, and count where it finds them clearly lower. A still lower one isn't ruled out. At a charge of −5 the correction for the cell's size is 6.1 eV. It takes the charge as a point, and hasn't been tested here at so high a charge, so what rests on that state is less sure than usual.", "This method gives each carrier all of its band edge's move from r²SCAN to HSE06, or none of it, though a carrier may really take a part. Carriers that several atoms near the defect share are given none, which may leave the calculated state too low at a charge of +3 and +2. So the energy at a charge of +3 turns on that, and isn't settled. That leaves the list of stable charges and the level (+3/+2) unsettled.", "These numbers aren't settled, and are only for information. The charges that came out stable are +3, +2, +1, 0, −1, −2, −3, −4 and −5. With the Fermi level at the valence-band top, the formation energy came out at 0.31 eV at a charge of +3. Counted from the valence-band top, the runs put the level (+3/+2) at 0.75 eV.", "F₂ and O₂ are taken as no richer than at 1000 K and 1 bar, and all else is at 0 K. With the Fermi level near enough to the conduction-band bottom its energy is below zero, so it would form until it had pushed the Fermi level back.", "The size correction reaches 6.1 eV, so the energy at a charge of −3, −4 and −5 is less sure. By this method, the last hole at a charge of +3 is bound hardly more deeply, if at all, than one that traps itself in the perfect crystal, which gains 1.13 eV with its self-interaction avoided. So it may belong or pass to the host, and that charge may not be stable. By this method, the last electron at a charge of −5 is bound hardly more deeply, if at all, than one that traps itself in the perfect crystal, which gains 0.97 eV with its self-interaction avoided. So it may belong or pass to the host, and that charge may not be stable. The charge −2 is stable by only 0.10 eV, which is within this method's error, so it may not be stable at all. Its structure at a charge of +3, +2, +1 and 0 isn't described here, and may differ by bonds that are broken or made. Only the nearest neighbours are listed, so longer bonds may be left out. HSE06 often makes so wide a gap too narrow, by a few tenths of an eV or, in the widest, by over 2 eV, so levels may lie further from one edge or both than is given, and one just inside the true gap may be missed. The edges' error also passes into the formation energies of charged states, and of those with a shallow or localised carrier.", "Separate calculations, on this crystal or similar ones, suggest that, at a charge of −4 or −5, the vacancy may have a lower structure than this search found, in which an atom of another element has left its own site for the empty one. So the values that this is estimated to change most aren't given, and others may be off by some tenths of an eV. The other values and notes are for the structures that were found, which may persist behind a barrier that wasn't calculated."]}, "run_times": {"this_property": ["Our DFT code, r²SCAN single point (16 atoms, 48 k-points): 9 s on 4 vCPUs (AMD EPYC).", "Our DFT code, HSE06 single point (16 atoms, 30 k-points): 32 s on 16 vCPUs (AMD EPYC).", "Our DFT code, r²SCAN single point with band energies (16 atoms, 120 k-points, bands at 4 k-points): 16 s on 4 vCPUs (AMD EPYC).", "Our DFT code, r²SCAN DFPT Γ-point phonons, permittivity and Born charges with their ground state (16 atoms, 48 k-points, further k-points of its own for the field's response): 23 s on 16 vCPUs (AMD EPYC).", "pydefect, finite-size charge corrections, 75 runs: 2 to 4 s each on 4 vCPUs, summing to 3.1 min.", "Our DFT code, r²SCAN relaxation of a supercell's atoms, to compare its spins, 2 runs (79 atoms, 1 k-point): 3.2 min (7 steps) and 8.8 min (spin-polarised, 9 steps) on 4 vCPUs (Intel Xeon).", "Its runs, timed or not, include those on the perfect crystal, and any on an element, but not those behind its hull of competing phases."]}}